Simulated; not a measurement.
{"formula": "Zr2TiSnO8", "space_group": "P2", "property": "spin–orbit splittings at the band edges", "method": {"name": "r²SCAN with spin–orbit coupling", "program": "dft", "known_error": "In our tests on 11 semiconductors with no atom heavier than tellurium, r²SCAN's split-off energies were typically 5% under the measured ones (in Carrier and Wei, arXiv:cond-mat/0403409), while its gaps are usually too narrow, and its spin splittings have had only one test against measurement (Sakano et al., arXiv:1205.3005)."}, "notes": ["The bands, and so the gap, were made self-consistent with spin–orbit coupling, with no atom moved.", "Coordinates of k are in the reciprocal axes of the conventional cell.", "The remaining notes are on the crystal's structure and ground state.", "In a wide-gap oxide of Ti, V, Nb, Ta, Mo or W, the gap in r²SCAN is typically 0 to 15% below the measured edge of absorption, by our tests."], "values": {"r²SCAN_gap_without_the_coupling_eV": 3.43, "r²SCAN_gap_with_the_coupling_eV": 3.42, "valence_top_at": "Γ", "conduction_bottom_at": "near k = (0.21, 0, −0.37)", "valence_spin_splitting_meV": 0, "valence_spin_splitting_coefficient_α_eV_Å": "under 0.05", "conduction_spin_splitting_meV": 21}, "structure": {"cell": {"a": 4.824, "b": 5.693, "c": 5.15, "beta": 90.73}, "sites": [["Zr", "1a", 0, 0, 0], ["Zr", "1d", 0.5, 0.1359, 0.5], ["Ti", "1b", 0, 0.6456, 0.5], ["Sn", "1c", 0.5, 0.5064, 0], ["O", "2e", 0.2189, 0.9277, 0.6696], ["O", "2e", 0.2297, 0.7189, 0.1882], ["O", "2e", 0.2558, 0.4471, 0.6658], ["O", "2e", 0.2825, 0.2262, 0.1675]], "relaxed_in": "r²SCAN", "starting_structure": "a calculated one from the Materials Project"}, "ground_state": {"method": "r²SCAN", "program": "dft", "energy_above_hull_meV_per_atom": 52, "magnetic_order": "none"}, "notes_on_the_results": {"notes": ["Without the coupling, neither edge is a threefold level that lies clear of the other bands, so no split-off energy is given.", "Spins at the valence edge: the band's two branches lie within 1 meV of each other. Near Γ they have no splitting that is linear in k, or one with a coefficient under 0.05 eV Å. The fit gives about 0.011, which is too small to be resolved here.", "Spins at the conduction edge: the band's two branches lie 21 meV apart, with their spins roughly along [3 0 1]. The edge is a valley away from the k-points at which time reversal makes them meet, so it has no linear coefficient. Of such points the band comes nearest to the edge at the zone-boundary point k = (0, 0, 0.5), 47 meV higher, near which its branches part by 2αk, with α of 0.06 eV Å roughly along [1 0 0] and next to nothing across it."]}, "run_times": {"this_property": ["r²SCAN+SOC single point with band energies (12 atoms, 72 k-points, with a search for the band edges over many further k-points): 24 s on 16 vCPUs (AMD EPYC)."]}}